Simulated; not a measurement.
{"formula": "C2H10N2O6P2Zn2", "space_group": "P2_1/c", "property": "electric field gradients and quadrupole couplings", "method": {"name": "r²SCAN+rVV10", "program": "dft", "known_error": "In our tests on 74 crystals, 83 quadrupole couplings of various elements lay typically 10% from the measured ones, and within 25% four times in five, though small ones can be far off."}, "notes": ["The gradients are for atoms at rest. Vzz is the tensor's principal value of largest size. A coupling is the size of eQVzz/h, for the isotope's tabulated quadrupole moment Q (Stone, IAEA, INDC(NDS)-0833, 2021). A site's number counts its element's sites in the structure's order.", "Our tests had no ²H, and no ¹⁴N in a molecule. Where water or a CH₃, NH₃ or NH₄ group turns, a measured coupling is an average, and can be far smaller.", "The remaining notes are on the crystal's structure and ground state.", "The gap in r²SCAN+rVV10 is typically 20 to 30% too narrow, by our tests."], "values": {"sites": {"N": {"Vzz_1e21_V_per_m2": -5.21, "asymmetry": 0.62, "Vzz_axis": "at 63° to the line to its nearest atom, an H", "isotope": "14N", "quadrupole_coupling_size_MHz": 2.57, "highest_NQR_line_MHz": 2.33}, "H1": {"Vzz_1e21_V_per_m2": 2.99, "asymmetry": 0.09, "isotope": "2H", "quadrupole_coupling_size_MHz": 0.206, "highest_NQR_line_MHz": 0.159}, "H2": {"Vzz_1e21_V_per_m2": 2.67, "asymmetry": 0.07, "isotope": "2H", "quadrupole_coupling_size_MHz": 0.185, "highest_NQR_line_MHz": 0.142}, "H3": {"Vzz_1e21_V_per_m2": 2.69, "asymmetry": 0.07, "isotope": "2H", "quadrupole_coupling_size_MHz": 0.186, "highest_NQR_line_MHz": 0.143}, "H4": {"Vzz_1e21_V_per_m2": 3.09, "asymmetry": 0.07, "isotope": "2H", "quadrupole_coupling_size_MHz": 0.214, "highest_NQR_line_MHz": 0.164}, "H5": {"Vzz_1e21_V_per_m2": 1.64, "asymmetry": 0.03, "isotope": "2H", "quadrupole_coupling_size_MHz": 0.113, "highest_NQR_line_MHz": 0.086}, "Zn": {"Vzz_1e21_V_per_m2": -2.58, "asymmetry": 0.24, "isotope": "67Zn", "quadrupole_coupling_size_MHz": 7.62, "highest_NQR_line_MHz": 2.26}, "C": {"Vzz_1e21_V_per_m2": 2.85, "asymmetry": 0.37}, "P": {"Vzz_1e21_V_per_m2": -1.31, "asymmetry": 0.5}, "O1": {"Vzz_1e21_V_per_m2": 9.01, "asymmetry": 0.41, "isotope": "17O", "quadrupole_coupling_size_MHz": 5.57, "highest_NQR_line_MHz": 1.62}, "O2": {"Vzz_1e21_V_per_m2": 8.95, "asymmetry": 0.15, "isotope": "17O", "quadrupole_coupling_size_MHz": 5.54, "highest_NQR_line_MHz": 1.66}, "O3": {"Vzz_1e21_V_per_m2": 9.36, "asymmetry": 0.3, "isotope": "17O", "quadrupole_coupling_size_MHz": 5.79, "highest_NQR_line_MHz": 1.71}}}, "structure": {"cell": {"a": 5.862, "b": 10.889, "c": 8.49, "beta": 118.88}, "sites": [["N", "4e", 0.1849, 0.1095, 0.4292], ["H", "4e", 0.0888, 0.1873, 0.4328], ["H", "4e", 0.1505, -0.0002, 0.7054], ["H", "4e", 0.141, 0.5818, 0.9278], ["H", "4e", 0.3524, 0.1076, 0.5506], ["H", "4e", 0.3836, 0.6423, 0.463], ["Zn", "4e", 0.276, 0.1203, 0.2317], ["C", "4e", 0.0305, 0.0005, 0.4224], ["P", "4e", 0.3071, 0.6541, 0.5958], ["O", "4e", 0.0101, 0.6658, 0.4998], ["O", "4e", 0.4042, 0.5404, 0.7151], ["O", "4e", 0.433, 0.7304, 0.2047]], "relaxed_in": "r²SCAN+rVV10", "starting_structure": "a measured one from the Crystallography Open Database"}, "ground_state": {"method": "r²SCAN+rVV10", "program": "dft", "energy_above_hull_meV_per_atom": 76, "magnetic_order": "none"}, "notes_on_the_results": {"notes": ["By Löwdin's projections, N's p orbital along the axis of Vzz holds 1.69 electrons, and the two across it 1.30 each on average. These counts move charge from anions to cations, so they compare only between sites with like neighbours, and to about 0.03 electron. In our tests such counts followed large changes of a gradient, but not always those of about 10%."]}, "run_times": {"this_property": ["r²SCAN+rVV10 single point with electric field gradients (48 atoms, 80 k-points): 18 s on 16 vCPUs (AMD EPYC).", "r²SCAN+rVV10 single point (48 atoms, 80 k-points): 27 s on 16 vCPUs (AMD EPYC).", "Together these used 12 vCPU-minutes."]}}